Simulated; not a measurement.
{"formula": "Zr2NiZn", "space_group": "P4/mmm", "property": "relaxed structure and formation energy", "method": {"name": "r²SCAN", "program": "dft", "known_error": "On magnetic metals in our tests, it missed measured formation enthalpies by 0.08 eV per atom and volumes by 2% on average. Its competing phases and elements may have used any of our builds. Put on one zero, their energies agreed within 0.13 meV per atom in nine of ten, but about one magnetic run in fifty ended in another state."}, "notes": ["A learned potential took the relaxation's first steps, and DFT finished it. No distortion of lower symmetry was looked for, except any that an order of spins or orbitals brings, so the crystal may be unstable against one.", "The hull is built from a list of measured and predicted phases of these elements, in the same method. Most of those were relaxed by a learned potential and then loosely by DFT, which in a few left the potential's cell as it was.", "In our tests the cohesive energies of 22 transition metals missed by 0.4 eV per atom on average, and a compound carries its elements' errors in proportion.", "The states at the Fermi level are averaged over about 0.1 eV.", "The formation energy is relative to ω-Zr (lower in r²SCAN than its usual form), ferromagnetic fcc Ni and hcp Zn.", "Our list of phases has no other structure of this formula, so none was compared."], "caution": "Some of these results are doubtful; see the notes after them.", "values": {"formation_energy_eV_per_atom": -0.297, "energy_above_hull_meV_per_atom": 92, "cohesive_energy_eV_per_atom": 4.67, "band_gap_eV": 0.0, "states_at_fermi_level_per_eV_per_atom": 0.64, "unenhanced_sommerfeld_coefficient_mJ_per_K2_per_mol_of_atoms": 1.51, "density_g_per_cm3": 7.31, "volume_Å3_per_atom": 17.4, "magnetic_order": "antiferromagnetic", "kind_of_order_is_decided_in_this_method": true, "net_moment_μB_per_formula_unit": 0.0, "dimensions_of_bonding": 3, "is_polar": false, "nearest_neighbours_Å": {"Zr–Ni": 2.78, "Zr–Zn": 2.87}, "neighbours": {"Zr": "4 Ni at 2.78 Å, 4 Zn at 2.87 Å and 6 Zr (1 at 3.11, 4 at 3.27 and 1 at 3.41 Å)", "Ni": "8 Zr at 2.78 Å, 2 Zn at 3.26 Å and 4 Ni at 3.27 Å", "Zn": "8 Zr at 2.87 Å, 2 Ni at 3.26 Å and 4 Zn at 3.27 Å"}, "lowest_mixture_of_other_formulas": [{"formula": "ZrNi", "space_group": "Cmcm", "share_of_atoms": 0.5, "formation_energy_eV_per_atom": -0.456, "structure_is_from": "the Materials Project"}, {"formula": "ZrZn", "space_group": "Pm-3m", "share_of_atoms": 0.5, "formation_energy_eV_per_atom": -0.322, "structure_is_from": "the Materials Project"}], "energy_above_that_mixture_meV_per_atom": 92}, "structure": {"cell": {"a": 3.269, "c": 6.512}, "sites": [["Zr", "2g", 0, 0, 0.2384], ["Ni", "1c", 0.5, 0.5, 0], ["Zn", "1d", 0.5, 0.5, 0.5]], "relaxed_in": "r²SCAN", "before_relaxation": {"source": "a calculated one from the Alexandria database", "space_group": "P4/mmm", "cell": {"a": 3.287, "c": 6.53}, "sites": [["Zr", "2g", 0, 0, 0.2393], ["Ni", "1c", 0.5, 0.5, 0], ["Zn", "1d", 0.5, 0.5, 0.5]]}}, "notes_on_the_results": {"notes": ["DFT often gives a metal weak moments that the real one lacks, so this one's may not be real."]}, "run_times": {"relaxation_and_ground_state": ["The learned potential PET-OMat, first guess at the structure, which DFT may not use (4 atoms): 11 s on 4 vCPUs (AMD EPYC).", "r²SCAN single point, 16 runs: from 5 s (4 atoms, 486 k-points, light settings) to 39 s (8 atoms, 256 k-points, spin-polarised, light settings) on 4 vCPUs, summing to 3.6 min.", "r²SCAN single point (8 atoms, 1,536 k-points, spin-polarised): 13 s on 16 vCPUs (AMD EPYC).", "r²SCAN relaxation (4 atoms, 512 k-points, spin-polarised, 5 steps): 15 s on 4 vCPUs (AMD EPYC).", "r²SCAN relaxation, 3 runs (spin-polarised, 5 steps): from 9 s (8 atoms, 256 k-points) to 12 s (4 atoms, 3,072 k-points) on 16 vCPUs (AMD EPYC), summing to 33 s.", "r²SCAN single point with band energies (8 atoms, 1,536 k-points, bands at 169 k-points, spin-polarised): 27 s on 16 vCPUs (Intel Xeon).", "Together these used 36 vCPU-minutes."]}}